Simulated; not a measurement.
{"material": "amorphous Si₅₉C₄₁ at 2.500 g/cm³", "nominal_atomic_percent": {"C": 41.0, "Si": 59.0}, "how_its_cells_were_made": "Learned potentials (NEPs) cooled 6 melts of about 100 atoms (starting temperature 3400 to 3700 K) at 120 to 500 K/ps, at the stated density. Of several coolings of each, the amorphous one of lowest energy was annealed by the learned potential PET-MAD. The amorphous ones were 6 from the NEP fitted to PBEsol. VASP, in r²SCAN+rVV10 without spin, then relaxed each glass's atoms at 0 K. Springs hindered gas molecules from forming while it was hot. The density is an input. So fast a quench leaves far more dangling bonds than a real film has, and the composition may really crystallise or unmix.", "cell": "Number 1 of 6. One cell's values scatter about the glass's.", "atoms_in_the_cell": {"C": 41, "Si": 59}, "structure": {"method": "A learned potential's quench, last relaxed in r²SCAN+rVV10 by our DFT code.", "cubic_cell_side_angstrom": 11.26, "positions_angstrom": {"C": [[10.21, 0.17, 8.86], [0.11, 9.37, 6.57], [8.56, 11.04, 1.48], [11.19, 10.96, 0.15], [9.6, 3.65, 4.88], [9.2, 8.76, 4.14], [7.5, 4.49, 7.29], [5.93, 6.95, 11.08], [6.72, 1.79, 1.54], [0.62, 6.16, 10.13], [10.48, 3.17, 10.51], [1.08, 6.94, 7.21], [1.16, 4.98, 3.55], [7.39, 7.81, 2.37], [6.31, 10.68, 3.67], [3.32, 9.12, 6.79], [6.76, 3.79, 10.45], [10.24, 8.52, 9.04], [6.95, 2.63, 4.42], [1.69, 9.39, 9.29], [5.5, 0.65, 10.01], [5.55, 9.94, 1.18], [1.8, 8.0, 4.35], [5.81, 4.86, 2.18], [2.29, 3.68, 5.92], [7.58, 5.79, 4.56], [2.01, 4.12, 8.63], [8.86, 5.98, 9.78], [4.77, 4.3, 8.11], [10.26, 8.14, 0.88], [3.26, 6.78, 9.52], [4.65, 9.42, 9.62], [10.7, 4.53, 7.65], [10.19, 6.38, 3.51], [3.67, 4.76, 11.2], [7.48, 9.98, 7.93], [6.37, 8.32, 5.48], [9.0, 7.1, 6.78], [2.81, 11.17, 0.46], [6.27, 7.17, 8.31], [7.58, 9.03, 10.44]], "Si": [[10.66, 4.57, 3.44], [9.98, 3.48, 1.16], [8.84, 2.16, 4.01], [5.88, 5.63, 7.31], [6.8, 11.17, 1.88], [5.93, 6.47, 5.15], [5.93, 2.95, 2.81], [11.08, 1.2, 10.3], [9.06, 5.5, 7.86], [6.62, 8.45, 0.76], [9.09, 6.92, 4.91], [10.42, 3.06, 6.5], [3.48, 4.96, 9.36], [10.61, 7.83, 7.32], [6.33, 10.16, 9.43], [6.75, 0.78, 4.92], [9.37, 7.74, 2.5], [0.83, 6.78, 3.41], [4.41, 5.77, 3.44], [9.41, 1.28, 7.57], [5.89, 2.16, 11.14], [0.29, 4.37, 9.4], [1.71, 8.38, 6.12], [0.11, 9.94, 8.42], [4.54, 8.73, 5.6], [6.45, 3.69, 8.63], [1.65, 7.4, 8.94], [3.25, 3.16, 7.54], [8.65, 1.61, 1.71], [6.98, 6.08, 2.87], [9.86, 10.05, 0.8], [4.63, 10.0, 2.84], [8.65, 4.27, 10.71], [2.65, 4.17, 4.11], [3.6, 2.97, 0.48], [0.92, 0.41, 3.99], [1.46, 9.94, 11.19], [1.0, 7.97, 1.27], [3.62, 2.47, 2.78], [8.92, 9.79, 9.26], [10.3, 7.18, 10.4], [4.49, 10.61, 11.08], [2.85, 0.26, 2.41], [1.22, 5.03, 7.09], [9.13, 0.37, 5.44], [7.35, 7.13, 9.85], [1.15, 2.1, 5.63], [7.8, 4.11, 5.36], [2.3, 6.3, 11.18], [7.3, 0.4, 7.13], [7.29, 8.24, 7.12], [10.55, 9.93, 4.98], [2.3, 1.41, 10.56], [3.85, 1.02, 8.78], [3.3, 9.94, 8.43], [7.33, 9.05, 3.97], [4.86, 7.61, 9.61], [5.49, 5.19, 0.32], [3.5, 8.04, 3.66]]}}, "density": {"method": "It's an input.", "g_per_cm3": 2.5}, "pressure": {"method": "The static pressure at that density, in r²SCAN+rVV10 by our DFT code.", "known_error": "It was within 1.5 GPa of VASP's in 19 films. It depends on the quench, and isn't a prediction of a deposited film's stress.", "gpa": -6.5}, "thermal_conductivity": {"method": "Calculated by the harmonic theory of Allen and Feldman, in r²SCAN+rVV10 without spin, by our plane-wave PAW DFT code. That relaxed the cell's atoms again at its volume, to 0.003 eV/Å, and found its force constants by perturbation theory, at 500 eV and the k-point (¼, ¼, ¼). They were interpolated to 4×4×4 wavevectors. The long-ranged forces of the Born charges are left out in this cell, where the filled and empty levels at that k-point, which may be a defect's, lie within 0.5 eV, and the levels there are smeared by 0.05 eV. A mode's diffusivity sums its couplings to the others by the heat flux, and we gave that sum's delta function a Gaussian's standard deviation of 1.5 meV, which is four spacings of the lower half of the modes. The modes have Bose–Einstein statistics, and the structure is frozen at every temperature. Anharmonicity, the long free paths of sound waves, any electrons' heat and a film's interfaces are left out.", "known_error": "It failed its check, and can read far too low. For 17 films of silicon nitride, silicon and carbon at room temperature, it gave a median 0.7 of the measured value, and 0.4 to 1.0 for eight in ten. It told them apart no better than one constant does. Hydrogenated silicon came out at a third of the measured value, and a bulk diamond-like carbon at under a tenth. Three carbon films read 0.8 to 1.5 at room temperature, and 0.4 to 0.9 at 100 K.", "cautions": ["Some of these results are doubtful; see the notes after them."], "at_300_k_w_per_m_k": 0.99, "along_x_y_and_z_at_300_k_w_per_m_k": [1.09, 0.946, 0.936], "by_temperature_w_per_m_k": {"100 K": 0.447, "150 K": 0.674, "200 K": 0.825, "250 K": 0.924, "300 K": 0.99, "400 K": 1.07, "500 K": 1.11, "600 K": 1.14}, "notes_on_the_results": {"cautions": ["In this cell, halving or doubling the Gaussian changes the value at 100 K by 21%."]}}, "run_times": ["r²SCAN+rVV10 relaxation, perturbation theory and Allen–Feldman sums in our DFT code (100 atoms): 479 s on 16 vCPUs (AMD EPYC)."]}